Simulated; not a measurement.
{"reaction": "AuMe3(PMe3) → AuMe2(PMe3) + Me", "what": "Loss of Me from trimethyl(trimethylphosphine)gold as a radical, in the gas", "ligands": {"Me": "methyl", "PMe3": "trimethylphosphine"}, "about": "Each species is calculated as one uncharged molecule in vacuum, in its lowest form found, whatever its form in a real solid, liquid or vapour. Molecules are chosen to fill series, and some have never been made.", "method": {"program": "The DFT code, in Gaussian basis sets, with all electrons and scalar relativity (X2C).", "structures": "Shapes, conformers and spins were searched with the learned potential OrbMol-v2. The lowest few of each spin were then relaxed in PBE0-D3(BJ), which also gave the harmonic vibrations. That used x2c-TZVPPall on C and H, and the energies' basis on other atoms.", "energies": "Single points on those structures, each with a search for lower electronic states, in x2c-TZVPPall (quadruple zeta from K on) with added diffuse functions, and with no counterpoise correction. Open shells are unrestricted, and so is a singlet where that lowers it. Each species has the spin that is lowest in ωB97M-V, which is the main method. ωB97M(2) is a double hybrid. Its second-order term can fail badly for a partly filled d shell, above all in the first row.", "CCSD(T)": "On restricted Hartree–Fock orbitals, in x2c-TZVPPall, plus MP2's change on going to x2c-QZVPPall with added diffuse functions. Hf to Hg instead have cc-pwCVTZ-PP and cc-pwCVQZ-PP, with core potentials. The valence is correlated, with any shells just under it, and the rest is frozen. It isn't extrapolated to a complete basis.", "thermal_terms": "An ideal gas at 1 bar, of rigid rotors with PBE0-D3(BJ)'s unscaled harmonic vibrations. The entropy of modes under about 100 cm⁻¹ is damped by Grimme's formula. Only one conformer counts, so entropies and free energies of floppy molecules are rough. All the methods share these terms, and the spin–orbit shift.", "charges_and_bond_orders": "Intrinsic charges and spin populations come from the DFT code's own form of intrinsic atomic orbitals, and bond orders are Wiberg–Mayer indices in similar orbitals.", "spin_orbit_coupling": "Its shift is that of self-consistent two-component PBE0, in a triple-zeta basis with spin–orbit core potentials on heavy atoms. A light degenerate radical has its first-order lowering instead, and a free F, Cl or Br atom has its hydride's shift plus that lowering (an atom's from the DFT code's built-in PBE atom)."}, "check_against_measurements": "This reaction counts as unchecked, as the check had too few cases like it. On 30 measured transition metals' bond enthalpies (nearly all to F, Cl or methyl, and none of them to Zr or Hf), ωB97M-V is off by a mean of 18 kJ/mol (4.8%), and passes the marks that were set beforehand.", "check_of_the_search": "Of 139 random reactions that were searched again, with 2.5 times the effort and other random starts, 0 of 263 species and 2 of 32 saddles came out over 4 kJ/mol lower. The largest fall in a barrier was 41 kJ/mol (13%). The reaction enthalpies moved by a mean of 0.1 kJ/mol (0.04%). That leaves out 1 whose repeat hadn't ended.", "products_less_reactants": {"enthalpy_at_298_K_kJ_per_mol": {"ωB97M-V": 244.4, "PBE0-D3(BJ)": 238.1, "r²SCAN-D4": 223.7, "ωB97M(2)": 252.8, "CCSD(T)": 243.8}, "agreement": "The 5 values agree on its sign. They span 29 kJ/mol, or 12% of ωB97M-V's.", "its_parts_kJ_per_mol": {"ωB97M-V electronic energy": 259.6, "spin–orbit shift": 2.5, "PBE0-D3(BJ) zero-point energy": -24.4, "heating to 298 K": 6.8}, "PBE0-D3(BJ)_entropy_at_298_K_J_per_mol_K": 184, "ωB97M-V_Gibbs_energy_at_1_bar_kJ_per_mol": {"298 K": 190, "500 K": 153, "700 K": 116}, "D3(BJ)_dispersion's_part_of_PBE0's_value_kJ_per_mol": 13.7}, "the_broken_bond_in_PBE0-D3(BJ)": {"ligand": "Me", "distances_Å": {"Au–C": 2.111}, "bond_order": 0.48, "relaxed_force_constant_N_per_m": 207, "ligand's_intrinsic_charge_e": -0.45, "ligand's_Bader_charge_e": -0.28, "electronic_energy_to_part_the_unrelaxed_fragments_kJ_per_mol": 305, "their_relaxation_afterwards_kJ_per_mol": {"the rest": -14, "the ligand": -37}}, "ceilings_on_the_rate": {"method": "A rough ceiling, as no path was searched: the equilibrium constant, times the rate at which the two products would rejoin if every collision of hard spheres 5 Å across did so, and at most kT/h. A barrier to rejoining, a change of spin or the need to line up makes the real rate lower, perhaps by powers of ten. It's the forward rate alone, in the high-pressure limit, so a small molecule at a reactor's pressure can be far slower, and a surface far faster. The rates aren't checked against measurements, and an error of 10 kJ/mol changes one 8-fold at 300 °C. The methods share their entropies, whose error can be tenfold too, and isn't in the spread.", "200 °C": {"log10_of_the_rate_per_s": {"ωB97M-V": -7.4, "PBE0-D3(BJ)": -6.7, "r²SCAN-D4": -5.1, "ωB97M(2)": -8.3, "CCSD(T)": -7.3}, "spread_across_methods_in_powers_of_ten": 3.2, "in_ωB97M-V": {"set_by": "the products' parting", "ΔH_kJ_per_mol": 245, "log10_of_the_prefactor_of_exp(−ΔH/RT)_per_s": 19.7}}, "300 °C": {"log10_of_the_rate_per_s": {"ωB97M-V": -2.8, "PBE0-D3(BJ)": -2.2, "r²SCAN-D4": -0.9, "ωB97M(2)": -3.5, "CCSD(T)": -2.7}, "spread_across_methods_in_powers_of_ten": 2.7, "in_ωB97M-V": {"set_by": "the products' parting", "ΔH_kJ_per_mol": 245, "log10_of_the_prefactor_of_exp(−ΔH/RT)_per_s": 19.6}}, "400 °C": {"log10_of_the_rate_per_s": {"ωB97M-V": 0.5, "PBE0-D3(BJ)": 1.0, "r²SCAN-D4": 2.1, "ωB97M(2)": -0.1, "CCSD(T)": 0.6}, "spread_across_methods_in_powers_of_ten": 2.3, "in_ωB97M-V": {"set_by": "the products' parting", "ΔH_kJ_per_mol": 245, "log10_of_the_prefactor_of_exp(−ΔH/RT)_per_s": 19.5}}}, "species": [{"species": "AuMe3(PMe3)", "name": "trimethyl(trimethylphosphine)gold", "formula": "C6H18AuP", "spin": "singlet", "spins_tried": ["singlet", "triplet"], "starts_relaxed": {"by the learned potential": 46, "by DFT, until clearly higher": 4}, "in_PBE0-D3(BJ)": {"bonds_to_the_centre": [{"ligand": "Me", "count": 2, "distances_Å": {"Au–C": 2.111}, "bond_order": 0.48, "relaxed_force_constant_N_per_m": 207, "ligand's_intrinsic_charge_e": -0.45}, {"ligand": "Me", "count": 1, "distances_Å": {"Au–C": 2.063}, "bond_order": 0.58, "relaxed_force_constant_N_per_m": 241, "ligand's_intrinsic_charge_e": -0.32}, {"ligand": "PMe3", "count": 1, "distances_Å": {"Au–P": 2.329}, "bond_order": 0.39, "relaxed_force_constant_N_per_m": 162, "ligand's_intrinsic_charge_e": 0.3}], "angles_degrees": {"C–Au–C": [88, 176], "C–Au–P": [90, 93, 179]}, "centre's_charge_e": {"intrinsic": 0.91, "Bader": 0.32}, "dipole_moment_D": 5.49, "highest_filled_level_eV": -6.14, "orbital_gap_eV": 5.65, "zero_point_energy_kJ_per_mol": 587.7, "entropy_at_298_K_J_per_mol_K": 509, "strongest_harmonic_infrared_bands_[cm⁻¹,km/mol]": [[974, 142], [3026, 108], [3046, 54], [3102, 74], [3134, 55]], "atoms_Å": "Au 0.000 0.000 0.000; C -1.394 1.104 1.138; H -1.869 0.567 1.964; H -2.185 1.461 0.473; H -0.894 1.980 1.555; C 0.377 1.717 -1.080; H -0.239 2.550 -0.744; H 0.181 1.518 -2.135; H 1.432 1.975 -0.970; C 1.418 -0.986 -1.205; H 2.241 -1.380 -0.601; H 0.968 -1.827 -1.741; H 1.841 -0.304 -1.944; C 0.388 -3.449 0.809; P -0.462 -1.908 1.252; C -2.216 -2.377 1.227; C -0.081 -1.709 3.015; H 1.466 -3.299 0.870; H 0.095 -4.264 1.473; H 0.145 -3.713 -0.220; H -2.503 -2.630 0.206; H -2.818 -1.529 1.551; H -2.406 -3.232 1.878; H -0.369 -2.594 3.586; H -0.611 -0.837 3.399; H 0.989 -1.537 3.132"}}, {"species": "AuMe2(PMe3)", "name": "dimethyl(trimethylphosphine)gold", "formula": "C5H15AuP", "spin": "doublet", "⟨S²⟩_in_ωB97M-V": 0.758, "starts_relaxed": {"by the learned potential": 40, "by DFT, until clearly higher": 3}, "in_PBE0-D3(BJ)": {"bonds_to_the_centre": [{"ligand": "Me", "count": 1, "distances_Å": {"Au–C": 2.24}, "bond_order": 0.52, "relaxed_force_constant_N_per_m": 72, "ligand's_intrinsic_charge_e": -0.33}, {"ligand": "Me", "count": 1, "distances_Å": {"Au–C": 2.068}, "bond_order": 0.62, "relaxed_force_constant_N_per_m": 226, "ligand's_intrinsic_charge_e": -0.42}, {"ligand": "PMe3", "count": 1, "distances_Å": {"Au–P": 2.313}, "bond_order": 0.45, "relaxed_force_constant_N_per_m": 159, "ligand's_intrinsic_charge_e": 0.23}], "angles_degrees": {"C–Au–C": [93], "C–Au–P": [95, 173]}, "centre's_charge_e": {"intrinsic": 0.52, "Bader": 0.06}, "centre's_intrinsic_spin_population": 0.27, "dipole_moment_D": 5.53, "highest_filled_level_eV": -4.42, "orbital_gap_eV": 2.78, "zero_point_energy_kJ_per_mol": 485.1, "entropy_at_298_K_J_per_mol_K": 498, "strongest_harmonic_infrared_bands_[cm⁻¹,km/mol]": [[960, 42], [972, 142], [1310, 36], [3031, 50], [3051, 33]], "atoms_Å": "Au 0.000 0.000 0.000; C -1.094 -0.175 1.947; H -1.847 -0.944 1.784; H -0.383 -0.456 2.723; H -1.539 0.797 2.134; C -0.981 1.751 -0.499; H -0.701 2.544 0.199; H -2.062 1.610 -0.437; H -0.728 2.074 -1.511; C 2.517 -1.767 1.605; P 1.250 -1.922 0.309; C 0.283 -3.363 0.853; C 2.190 -2.576 -1.106; H 3.225 -0.986 1.327; H 2.039 -1.475 2.540; H 3.053 -2.707 1.750; H -0.455 -3.611 0.090; H 0.923 -4.229 1.031; H -0.249 -3.108 1.770; H 2.739 -3.482 -0.837; H 1.502 -2.797 -1.922; H 2.890 -1.815 -1.451"}}, {"species": "Me", "name": "methyl radical", "formula": "CH3", "smiles": "[CH3]", "spin": "doublet", "⟨S²⟩_in_ωB97M-V": 0.753}], "run_times": ["search over shapes, conformers and spins, with the learned potential OrbMol-v2, 3 runs (4 to 26 atoms): 14 to 224 s each on 4 vCPUs (AMD EPYC).", "PBE0-D3(BJ) relaxations and vibrations, in the DFT code (26 atoms): 419 s on 16 vCPUs (AMD EPYC).", "single points in four functionals, with PBE0's charges and bond orders, in the DFT code (26 atoms): 191 s on 16 vCPUs (AMD EPYC).", "PBE0-D3(BJ) relaxations and vibrations, in the DFT code (22 atoms): 631 s on 8 vCPUs (AMD EPYC).", "single points in four functionals, with PBE0's charges and bond orders, in the DFT code (22 atoms): 168 s on 8 vCPUs (AMD EPYC).", "PBE0-D3(BJ) relaxations and vibrations, in the DFT code (4 atoms): 14 s on 4 vCPUs (Intel Xeon).", "single points in four functionals, with PBE0's charges and bond orders, in the DFT code (4 atoms): 15 s on 4 vCPUs (AMD EPYC).", "PBE0 single points without and with spin–orbit coupling, in the DFT code, 2 runs (22 to 26 atoms): 16 to 70 s each on 8 vCPUs (AMD EPYC).", "CCSD(T) in a triple-zeta basis, and MP2 in a quadruple-zeta one, in the DFT code, 2 runs (22 to 26 atoms): 31 to 70 s each on one H200.", "PBE0 single points without and with spin–orbit coupling, in the DFT code (4 atoms): 3 s on 4 vCPUs (AMD EPYC).", "CCSD(T) in a triple-zeta basis, and MP2 in a quadruple-zeta one, in the DFT code (4 atoms): 4 s on 4 vCPUs (AMD EPYC).", "PBE0-D3(BJ) single points of the two unrelaxed fragments, in the DFT code (22 atoms): 17 s on 8 vCPUs (Intel Xeon)."]}